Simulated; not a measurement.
{"formula": "UBi", "space_group": "Pm-3m", "property": "optical response and colour of a metal", "method": {"name": "r²SCAN+rVV10", "program": "dft", "known_error": "In our tests on 21 metals, its reflectance near 633 nm missed the measured one by 4 percentage points in the median, but by 19 to 28 in copper, TiN and AuAl₂, and in an earlier test by 38 in VN."}, "notes": ["The spectrum is that of independent particles, without local fields or spin–orbit coupling. The free electrons' damping isn't calculated, but taken as 0.1 eV. The transitions between bands are smeared by 0.1 eV, and their lifetimes, which would smooth peaks and dips, are left out.", "A reflectance is a flat surface's at normal incidence, and the colour is that of its mirror reflection in daylight. They and ε are means over polarisations. The film is free-standing and has that mean ε, and the sunlight is AM1.5G. The sphere is far smaller than the wavelength, and a value for a range is a mean over photon energy. The dip is the lowest clear local minimum from 390 to 750 nm, and its place is only rough.", "The lowest plasmon is taken as the first energy at which ε₁ rises through zero with an ε₂ under 2, or under 5 if that zero is sharp. The strongest peak of energy loss can lie far higher. Over 8 eV ε₁ often grazes zero, so the plasmon can be many eV wide, and another zero could have counted. Its energy hasn't been tested against measurement.", "The remaining notes are on the crystal's structure and ground state.", "A partly filled 5f shell has several states in r²SCAN, and a calculation can end in one that is up to 0.1 eV per atom above the lowest, with another gap and another ranking of the magnetic orders. In our tests, r²SCAN's volumes for metals with moments on uranium ran from 4% too small to 7% too large.", "DFT can miss strong correlation in the 5f bands of uranium, so the real states at the Fermi level may be quite different.", "r²SCAN+rVV10 can give a metal moments that are too large, or that the real one lacks, and can choose the wrong order."], "caution": "The crystal's structure or ground state is in some doubt; see the notes after the results.", "values": {"unscreened_plasma_energy_of_free_electrons_eV": 2.01, "lowest_plasmon_eV": 14.54, "interband_onset_eV": null, "reflectance_percent": {"450 nm": 42, "550 nm": 53, "633 nm": 49, "650 nm": 48}, "permittivity_at_633_nm": {"ε1": 11, "ε2": 21}, "dip_in_reflectance": {"wavelength_nm": 690, "reflectance_percent": 47}, "interband_ε2": {"0.5 eV": 32, "0.75 eV": 25, "1 eV": 29, "1.25 eV": 25, "1.5 eV": 20, "2 eV": 21, "3 eV": 15, "5 eV": 14}, "colour_CIELAB": {"L*": 77, "a*": -5, "b*": 8, "C*": 9}, "sunlight_absorbed_by_an_opaque_piece_percent": 50, "daylight_through_a_10_nm_film_percent": 21, "absorption_of_a_small_sphere_in_water_um2_per_um3": {"400 to 700 nm": 13, "700 to 1350 nm": 4.7}, "mean_interband_ε2_from_800_to_2500_nm": 26}, "structure": {"cell": {"a": 3.826}, "sites": [["U", "1a", 0, 0, 0], ["Bi", "1b", 0.5, 0.5, 0.5]], "relaxed_in": "r²SCAN+rVV10", "starting_structure": "a calculated one from the Open Quantum Materials Database"}, "ground_state": {"method": "r²SCAN+rVV10", "program": "dft", "energy_above_hull_meV_per_atom": 109, "magnetic_order": "ferromagnetic"}, "notes_on_the_results": {"notes": ["The mean ε₁ first rises through zero at 0.39 eV, but with an ε₂ of 48 that is too damped to count as a plasmon. The lowest zero that is sharp, or has little loss, is the plasmon at 14.54 eV.", "The mean ε₂ of the transitions between bands is already over 1 at 0.3 eV, the lowest energy that is looked at, so no onset is given. A clear window, in which it stays under 1 just above the plasmon, is looked for only where the plasmon lies under 5 eV.", "The absorption of a small sphere of it in water has no strong, clear peak between 0.5 and 5 eV, but rises to 39 μm² per μm³ by 5 eV. The sphere's plasmon needs ε₁ near −3.5 and a small ε₂.", "These are the figures of the magnetic order that is given, and can change much with that order. The plasma energy and colour can be far off if the moments are false. Correlation, which makes the electrons of a narrow f band heavier, is left out, so the real plasma energies are probably lower. r²SCAN+rVV10 misplaces the f levels of uranium, so the transitions from or to them are unreliable.", "The remaining notes are on the crystal's structure and ground state.", "The crystal lies 109 meV per atom above another structure of this formula, in space group R-3m.", "The ground state's moments on uranium are the spins alone, without the orbital moments that spin–orbit coupling brings. The real moments on uranium, and their order, may be quite different, and in many such metals they vanish."]}, "run_times": {"this_property": ["r²SCAN+rVV10 single point with independent-particle optics (2 atoms, 3,456 k-points, 29 empty bands, k·p interpolation between the k-points, spin-polarised): 5.2 min on 4 vCPUs (AMD EPYC)."]}}